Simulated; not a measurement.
{"formula": "MoSe2", "space_group": "P6_3/mmc", "property": "a dopant's or impurity's charge states, levels and formation energy", "of": {"defect": "interstitial Ti"}, "series": ["Guests between the atoms in MoSe2 (P6_3/mmc)", "Ti between the atoms in different crystals"], "results": {"r²SCAN+rVV10": {"method": {"name": "r²SCAN+rVV10 supercell at one k-point, searched from several starting structures in PBEsol, corrected for its size, and set against HSE06's band edges, with the energies of the states that are stable or nearly so from a larger supercell of 114 atoms at four k-points", "program": "VASP 6.6.1 for the supercells and the alignment of the band edges, and our DFT code for the host's permittivities, gap in HSE06 and competing phases, with our own scripts for the search, the relaxations and the size correction", "known_error": "As it's run here, against 10 measured levels of interstitials (all in Si or Ge), this method was 0.08 eV off on average, or 7% of the gap (18% at worst), where guessing mid-gap is 27% off. Any that it didn't find in the gap (2) count as at its edge. That passed our mark. The tests of the method as it's run here weren't blind: the calculation, and our rules for which values count, were refined after results on those cases had been seen, though nothing was fitted to them. Formation energies were checked only for 8 interstitial 3d metals in Si, and were 0.43 eV (16%) from measured ones on average, and mostly too low.", "formation_energies": "They are VASP's, all lowered by 0.12 eV, which is our DFT code's difference from it on single points at a charge of +2, each with its own elements. That is because VASP's PAW files here are lighter."}, "values": {"host_band_gap_in_HSE06_eV": 1.39, "stable_charges": [2, 1, 0], "transition_levels": [{"charges": "+2/+1", "above_valence_band_eV": 0.89, "below_conduction_band_eV": 0.5}, {"charges": "+1/0", "above_valence_band_eV": 1.38, "below_conduction_band_eV": 0.01}], "formation_energy_with_fermi_level_at_valence_band_top_eV": {"+4": 2.39, "+3": 1.65, "+2": 1.48, "+1": 2.37, "0": 3.75}, "formation_energy_with_fermi_level_in_mid_gap_eV": 2.87, "growth_for_these_energies": {"favours_the_defect": "most", "chemical_potentials_from_elements_at_0_K_eV": {"Ti": -1.76}, "in_equilibrium_with": ["elemental Mo", "solid Ti₅Se₈ (structure by analogy)"]}, "unpaired_electrons": {"+2": 2, "+1": 3, "0": null}, "capture_of_a_carrier": {"check_of_the_relaxation_energy": {"method": "r²SCAN+rVV10 in VASP, on its own structures, corrected for each cell's size", "in_the_first_supercell_at_one_k_point_eV": 0.07, "in_114_atoms_with_four_k_points_eV": 0.07}, "charge_before": 1, "captures": "hole", "zero_phonon_line_eV": 0.89, "relaxation_energy_eV": 0.07, "mean_phonon_energy_meV": null, "huang_rhys_factor": null, "classical_barrier_to_nonradiative_capture_eV": null, "emission_peak_if_radiative_eV": 0.82, "emission_width_at_300_K_eV": 0.14}}, "bader_charges": {"method": "Bader's partition of r²SCAN+rVV10's density in our DFT code, on VASP's structures and spins, in units of e. They are usually much smaller than formal charges.", "by_the_cell's_charge": {"+2": {"guest": 1.42, "nearest_neighbours": [{"element": "Se", "count": 6, "mean_charge": -0.69, "in_the_perfect_crystal": -0.53}]}, "+1": {"guest": 1.29, "nearest_neighbours": [{"element": "Se", "count": 6, "mean_charge": -0.69, "in_the_perfect_crystal": -0.53}]}, "0": {"guest": 1.28, "nearest_neighbours": [{"element": "Se", "count": 6, "mean_charge": -0.71, "in_the_perfect_crystal": -0.53}]}}}, "second_code": {"method": "Our DFT code repeated the stable states in r²SCAN+rVV10 as single points on VASP's structures and spins, with its own PAW files and its own energies of the elements. It then searched each for a lower electronic state, with the spin free and the atoms held. The structures, the band edges, any change in a larger supercell and any hydrogen-like estimate are taken from the first calculation, so those aren't checked.", "levels_above_valence_band": {"(+2/+1)": {"VASP_eV": 0.89, "dft_eV": 0.91, "difference_as_percent_of_the_gap": 1.4}, "(+1/0)": {"VASP_eV": 1.38, "dft_eV": 1.39, "difference_as_percent_of_the_gap": 0.4}}, "formation_energy_from_the_elements_in_mid_gap": {"VASP_eV": 1.23, "dft_eV": 1.11, "difference_as_percent": -9.6}, "search_by_charge": {"+2": "It found no state more than 0.05 eV lower.", "+1": "It found no state more than 0.05 eV lower.", "0": "It found no state more than 0.05 eV lower."}}}, "HSE06": {"method": {"name": "HSE06 supercell at one k-point, with the atoms relaxed from where r²SCAN+rVV10 left them after a search in PBEsol, and also from where the other hybrid did, and corrected for its size, with r²SCAN+rVV10's changes of energy in a larger supercell of 114 atoms at four k-points", "program": "Our DFT code, after the semilocal runs in VASP 6.6.1, with our own scripts for the search, the relaxations and the size correction", "known_error": "As it's run here, against 9 measured levels of interstitials (all in Si or Ge), this method was 0.13 eV off on average, or 12% of the gap (28% at worst), where guessing mid-gap is 26% off. Any that it didn't find in the gap (2) count as at its edge. That missed our pass mark, since it lacked over a fifth of the levels. It gave no value for 1 more. The tests of the method as it's run here weren't blind: the calculation, and our rules for which values count, were refined after results on those cases had been seen, though nothing was fitted to them."}, "values": {"host_band_gap_eV": 1.41, "stable_charges": null, "transition_levels": [{"charges": "+2/0", "above_valence_band_eV": null, "below_conduction_band_eV": null}]}}, "DD-RSH-CAM": {"method": {"name": "DD-RSH-CAM supercell at one k-point, with the atoms relaxed from where r²SCAN+rVV10 left them after a search in PBEsol, and also from where the other hybrid did, and corrected for its size, with r²SCAN+rVV10's changes of energy in a larger supercell of 114 atoms at four k-points", "program": "Our DFT code, after the semilocal runs in VASP 6.6.1, with our own scripts for the search, the relaxations and the size correction", "known_error": "As it's run here, against 9 measured levels of interstitials (all in Si or Ge), this method was 0.23 eV off on average, or 20% of the gap (54% at worst), and mostly too high, where guessing mid-gap is 26% off. Any that it didn't find in the gap (2) count as at its edge. That missed our pass mark, since it lacked over a fifth of the levels. It gave no value for 1 more. The tests of the method as it's run here weren't blind: the calculation, and our rules for which values count, were refined after results on those cases had been seen, though nothing was fitted to them."}, "values": {"host_band_gap_eV": 1.38, "stable_charges": null, "transition_levels": [{"charges": "+2/0", "above_valence_band_eV": null, "below_conduction_band_eV": null}]}}}, "formation_energy_from_the_elements_in_mid_gap": {"about": "The guest comes from its element at 0 K, and any atom that it replaces returns to its own, so no compound limits their chemical potentials. The Fermi level is in the middle of HSE06's gap, and each method has its own lowest charge there. The elements have r²SCAN's structures and magnetic orders in each method, but for weak moments and moves worth under 0.05 eV, and any change that r²SCAN found in a larger supercell is added in each. Unless it's noted otherwise, the r²SCAN and rev-vdW-DF2 values are VASP's, shifted by our DFT code's difference from it on single points in r²SCAN. The HSE06 value comes from the same code and supercells as its levels, with no dispersion forces. The rev-vdW-DF2 value comes from single points in VASP on r²SCAN's structures and spins, at each charge within 0.5 eV of the lowest in r²SCAN. HSE06's and rev-vdW-DF2's formation energies haven't been checked against measurements.", "r²SCAN+rVV10": {"program": "VASP, shifted towards our DFT code", "charge": 2, "energy_eV": 1.11}, "HSE06": {"no_value": "It isn't settled in this method."}, "rev-vdW-DF2": {"program": "VASP, shifted towards our DFT code", "charge": 2, "energy_eV": 1.63}, "agreement": {"on_the_sign": "they agree", "spread_eV": 0.52, "spread_as_percent_of_the_mean_size": 38}}, "explaining_quantities": {"about": "These are for the first supercell, and the charges that came out stable, except those whose energy is only an estimate. Each functional relaxes from the last one's structure, and stops once it's predicted to gain under 8 meV more (16 in r²SCAN, after its first step), so distances may be a few hundredths of an Å off its own minimum, or still the last one's. One k-point can split bonds that should be equal, by as much as 6% for a soft centre in a narrow gap, and so a splitting of that size doesn't show a real distortion. A guest's move off its site may be false too. Orbitals are Kohn–Sham ones at the supercell's one k-point, which misses the band edges, and count from that functional's own valence-band top with no correction for the cell's charge, so they aren't transition levels. The nearest atoms needn't all be bonded.", "host_band_edges_on_r²SCAN+rVV10's_structure_with_the_mean_potentials_aligned": {"r²SCAN+rVV10": {"valence_band_top_eV": 0.0, "conduction_band_bottom_eV": 0.98}, "HSE06": {"valence_band_top_eV": -0.24, "conduction_band_bottom_eV": 1.15}}, "host_static_permittivity_in_r²SCAN_principal_values": [6.8, 16.4, 16.4], "r²SCAN+rVV10": {"moments_and_shares": "within VASP's atomic spheres", "by_charge": {"+2": {"nearest_atoms_Å": {"Se": [2.57, 2.58, 2.58, 2.58, 2.58, 2.58]}, "largest_move_of_a_host_atom_Å": 0.09, "the_cell's_moment_μB": 2, "moment_on_the_guest_μB": 1.46, "highest_filled_orbital": {"eV": 0.2, "percent_on_the_guest": 69}, "lowest_empty_orbital": {"eV": 1.14, "percent_on_the_guest": 35}}, "+1": {"nearest_atoms_Å": {"Se": [2.57, 2.57, 2.58, 2.58, 2.58, 2.58]}, "largest_move_of_a_host_atom_Å": 0.12, "the_cell's_moment_μB": 3, "moment_on_the_guest_μB": 1.71, "highest_filled_orbital": {"eV": 0.85, "percent_on_the_guest": 63}, "lowest_empty_orbital": {"eV": 1.19, "percent_on_the_guest": 8}}, "0": {"is_settled": false, "nearest_atoms_Å": {"Se": [2.57, 2.57, 2.57, 2.57, 2.57, 2.58]}, "largest_move_of_a_host_atom_Å": 0.13, "the_cell's_moment_μB": 2, "moment_on_the_guest_μB": 1.65, "highest_filled_orbital": {"eV": 1.08, "percent_on_the_guest": 3}, "lowest_empty_orbital": {"eV": 1.2, "percent_on_the_guest": 2}}}}, "HSE06": {"moments_and_shares": "Hirshfeld's and Voronoi's, in our DFT code", "by_charge": {"+2": {"is_settled": false, "nearest_atoms_Å": {"Se": [2.59, 2.59, 2.6, 2.6, 2.6, 2.6]}, "largest_move_of_a_host_atom_Å": 0.1, "the_cell's_moment_μB": 2, "moment_on_the_guest_μB": 1.6, "highest_filled_orbital": {"eV": -0.24, "percent_on_the_guest": 0}, "lowest_empty_orbital": {"eV": 1.62, "percent_on_the_guest": 4}}, "0": {"is_settled": false, "nearest_atoms_Å": {"Se": [2.58, 2.59, 2.6, 2.6, 2.6, 2.61]}, "the_cell's_moment_μB": 2, "moment_on_the_guest_μB": 1.65, "highest_filled_orbital": {"eV": 0.7, "percent_on_the_guest": 5}, "lowest_empty_orbital": {"eV": 1.59, "percent_on_the_guest": 5}}, "-1": {"is_settled": false, "nearest_atoms_Å": {"Se": [2.58, 2.58, 2.59, 2.61, 2.62, 2.62]}, "largest_move_of_a_host_atom_Å": 0.17, "the_cell's_moment_μB": 5, "moment_on_the_guest_μB": 1.7, "highest_filled_orbital": {"eV": 0.94, "percent_on_the_guest": 6}, "lowest_empty_orbital": {"eV": 1.52, "percent_on_the_guest": 3}}}}, "DD-RSH-CAM": {"moments_and_shares": "Hirshfeld's and Voronoi's, in our DFT code", "by_charge": {"+2": {"is_settled": false, "nearest_atoms_Å": {"Se": [2.6, 2.6, 2.6, 2.6, 2.61, 2.61]}, "largest_move_of_a_host_atom_Å": 0.1, "the_cell's_moment_μB": 2, "moment_on_the_guest_μB": 1.63, "highest_filled_orbital": {"eV": -0.22, "percent_on_the_guest": 0}, "lowest_empty_orbital": {"eV": 1.59, "percent_on_the_guest": 4}}, "0": {"is_settled": false, "nearest_atoms_Å": {"Se": [2.59, 2.61, 2.61, 2.61, 2.61, 2.61]}, "the_cell's_moment_μB": 2, "moment_on_the_guest_μB": 1.66, "highest_filled_orbital": {"eV": 0.61, "percent_on_the_guest": 2}, "lowest_empty_orbital": {"eV": 1.58, "percent_on_the_guest": 2}}, "-1": {"is_settled": false, "nearest_atoms_Å": {"Se": [2.58, 2.58, 2.58, 2.61, 2.63, 2.63]}, "largest_move_of_a_host_atom_Å": 0.18, "the_cell's_moment_μB": 1, "moment_on_the_guest_μB": -1.61, "highest_filled_orbital": {"eV": 0.73, "percent_on_the_guest": 1}, "lowest_empty_orbital": {"eV": 1.49, "percent_on_the_guest": 3}}}}}, "structure": {"host": {"relaxed_in": "r²SCAN+rVV10", "relaxed_by": "our DFT code", "cell": {"a": 3.305, "c": 13.093}, "sites": [["Mo", "2c", "1/3", "2/3", 0.25], ["Se", "4f", "1/3", "2/3", 0.6234]], "starting_structure": "a calculated one from the Materials Project"}, "defect_in_r²SCAN+rVV10": {"supercell_vectors_Å": [[9.916, 0.0, 0.0], [4.958, 8.588, 0.0], [0.0, 0.0, 13.093]], "the_16_nearest_atoms_from_the_guest_by_charge_Å": {"+2": [["Se", 0.0, 1.94, -1.69], ["Se", 0.0, -1.94, 1.69], ["Se", -1.68, 0.98, 1.69], ["Se", 1.68, -0.98, -1.69], ["Se", -1.69, -0.98, -1.69], ["Se", 1.69, 0.97, 1.7], ["Mo", 0.0, 1.93, 3.33], ["Mo", -1.67, 0.96, -3.33], ["Mo", 0.0, -1.93, -3.33], ["Mo", 1.67, 0.96, -3.33], ["Mo", -1.67, -0.96, 3.34], ["Mo", 1.67, -0.96, 3.34], ["Se", -3.31, -1.91, 1.66], ["Se", 3.31, 1.9, -1.66], ["Se", -3.31, 1.9, -1.66], ["Se", 3.31, -1.91, 1.66]], "+1": [["Se", 0.0, -1.9, 1.74], ["Se", 0.0, 1.9, -1.74], ["Se", -1.65, 0.96, 1.74], ["Se", 1.65, -0.96, -1.74], ["Se", 1.65, 0.96, 1.74], ["Se", -1.65, -0.96, -1.74], ["Mo", 0.0, 1.94, 3.38], ["Mo", 1.68, -0.97, 3.38], ["Mo", -1.68, 0.97, -3.38], ["Mo", 0.0, -1.94, -3.38], ["Mo", -1.68, -0.97, 3.38], ["Mo", 1.68, 0.97, -3.38], ["Se", -3.3, -1.9, 1.68], ["Se", 3.3, 1.9, -1.68], ["Se", 3.31, -1.9, 1.68], ["Se", -3.31, 1.9, -1.68]], "0, not settled": [["Se", 0.0, 1.9, -1.73], ["Se", 0.0, -1.91, 1.72], ["Se", 1.64, 0.95, 1.74], ["Se", -1.64, 0.96, 1.73], ["Se", -1.64, -0.96, -1.74], ["Se", 1.64, -0.96, -1.73], ["Mo", -1.68, -0.98, 3.37], ["Mo", 1.69, 0.98, -3.37], ["Mo", 1.69, -1.0, 3.37], ["Mo", -1.69, 0.99, -3.38], ["Mo", -0.01, 1.98, 3.38], ["Mo", 0.01, -1.98, -3.38], ["Se", -3.3, -1.9, 1.67], ["Se", 3.31, 1.9, -1.67], ["Se", -3.31, 1.9, -1.66], ["Se", 0.01, 3.83, 1.65]]}}}, "notes": {"on all the methods": ["Charges from +4 to −4 were calculated, in a supercell of 54 atoms whose images lie 9.9 Å apart. There, at one mean-value k-point, away from Γ, VASP relaxed 100 defect structures with PBEsol, and then, with r²SCAN+rVV10, the best at each charge that the defect held. A relaxation stops, often at its first step in the second functional, once it is predicted to gain under 4 meV more in the first or 8 meV in the second (16 after its first step), and that gain is counted. One that runs out of steps may have up to 50 meV left. The size correction (after Kumagai and Oba) uses a static permittivity of 6.8 to 16.4 by axis. That correction takes the crystal as uniform, and served for the search's comparisons of sites, structures and spins in PBEsol and r²SCAN+rVV10, and for relaxation energies. For the formation energies and levels it was then replaced, in each functional and supercell, by a like correction for a Gaussian charge in a stack of dielectric slabs, one for each layer, with 0.6 Å of vacuum between them and the same overall permittivities. That includes a dipole across the nearest gap between layers, whose size was matched to the far atoms' potentials. None of the tests against measurements used the slabs. Of the structures in PBEsol, 64 began from random places, at charges of +4, +3, +2, +1, 0 and −1, and five of these came to no usable end. Where PBEsol left other forms near the best there, the lowest few were relaxed in r²SCAN+rVV10 too. Last, one in PBEsol began from the best structure of a nearby charge. That stage found no clearly lower state that is counted. Since the first supercell's size can decide between close structures, one more of them, at a charge of +1, was relaxed in r²SCAN+rVV10 in a larger one too. No clearly lower state came of that.", "Only its likeliest places and some random ones were calculated, so a lower one may have been missed.", "A guest that takes a host atom's site, and leaves that atom between the others, can count as this defect too, but the search often misses such forms. The values aren't compared with those of the two as separate defects, which may cost less.", "Only the nearest neighbours are listed, so longer bonds may be left out.", "Every value leaves out spin–orbit coupling, which in r²SCAN+rVV10 hardly changes the host's gap.", "The host was relaxed with its symmetry kept. On a coarser k-mesh that both codes took, VASP's gap with the supercell's PAW files differs from our DFT code's in HSE06 by −0.001 eV (−0.1%), and in DD-RSH-CAM by +0.014 eV (+1.0%).", "DD-RSH-CAM's share of exact exchange comes from the electronic permittivity in r²SCAN, and wasn't made self-consistent. Fitted to the screening in the random-phase approximation on r²SCAN's bands, its inverse range is 1.35 Å⁻¹.", "The search can still miss a lower structure. In 91 settled defects of a random sample, twelve further random starting structures at each charge that they held lowered the least energy at some Fermi level by over 0.1 eV in 11, in r²SCAN's first supercell. The median of those falls was 0.4 eV (17% of the gap), and the largest 1.9 eV. Counting unstable charges too, 27 of 424 states fell by over 0.1 eV. This record's values include no such further random structures.", "To scale any error here, 0.1 eV is 7.2% of this crystal's gap in HSE06. The tests and other runs of ours that the methods' notes cite mostly used earlier builds of the programs."], "on r²SCAN+rVV10": ["Aligned by the mean electrostatic potential, HSE06's valence-band top lies 0.24 eV below r²SCAN+rVV10's, and its conduction-band bottom 0.18 eV above r²SCAN+rVV10's, whose gap is 0.98 eV with the supercell's settings. Unless it is said below, a deep level stays put while those edges move, so its depth changes by that edge's shift.", "With r²SCAN+rVV10, VASP also relaxed the states that are stable or nearly so in a larger supercell, of 114 atoms whose images lie 14.4 Å apart, and corrected them likewise. That changed their energies by −0.03 eV at +3, −0.05 eV at +2, −0.09 eV at +1, −0.19 eV at 0 and −0.30 eV at −1. In that cell they and the perfect crystal were last relaxed with four k-points in place of one, which by itself changed their energies by up to 0.01 eV, except that a state with a trapped or a widely spread carrier kept one, and takes that change from a state without it. The results include those changes, while the structures and the relaxation that follows a capture are the first cell's. Any other charge takes the change of the nearest one that was repeated. Counting from the valence-band top, the first cell alone gave (+2/+1) at 0.94 eV; (+1/0) not settled.", "At a charge of 0 the electron has a wide orbital made of the band's own states, so that electron's energy is counted from the conduction-band bottom, and moves with it from r²SCAN to HSE06.", "At a charge of +2, with two unpaired electrons and 71% of the atoms' spin on one Ti, it has 6 Se at 2.58 Å. At a charge of +1, with three unpaired electrons and 56% of the atoms' spin on one Ti, it has 6 Se at 2.58 Å. At a charge of 0, with two unpaired electrons and 65% of the atoms' spin on one Ti, it has 6 Se at 2.57 Å.", "From its element at 0 K, whatever else that would form, it costs 1.76 eV less.", "At a charge of +1 the defect can capture a hole from the valence-band top, which frees 0.89 eV. The atoms then move, by 2.2 amu^½ Å in mass-weighted distance, and give 0.07 eV to phonons, so the emission peaks at 0.82 eV. They relax too little within the cell for the phonons' energy to be told from noise, but by a classical estimate the band is 0.14 eV wide at half its height at 300 K. As it came, that energy is 19 meV, for a Huang–Rhys factor of 3.7, which is only for information. The two states' parabolas cross 2.4 eV up, which is the classical barrier to capture without light. Any error in HSE06's gap passes into these energies. This isn't the light of a transition within Ti's own d or f shells, which wasn't calculated. With so little relaxation the barrier can't be told from noise either. In our tests of an earlier version of this method in GaN, emission peaks were 0.15 to 0.9 eV too low, or 4 to 26% of its gap.", "Each layer's mean position in its plane was held, since in a supercell one defect can make whole layers slide, as it couldn't in a large crystal. Where Ti has a partly filled d or f shell, its levels are less sure, since r²SCAN misplaces such a shell. The spin isn't settled, since in the first supercell, with four unpaired electrons the charge of 0 lies only about 0.01 eV higher than with two.", "These numbers aren't settled, and are only for information. With the Fermi level at the valence-band top, the formation energy came out at 11.67 eV at a charge of −4.", "With the Fermi level at the valence-band top, the formation energy is 5.31 eV at a charge of −1 and 9.19 eV at −3. By these runs those charges are never stable, and in a larger cell the defect may not keep them.", "The size correction reaches 2.4 eV in the first supercell, so the energy at a charge of +4 and +3 is less sure.", "The chemical potentials rest on energies at 0 K in r²SCAN+rVV10, by our DFT code, of the elements, the host and any competing phases, each relaxed within its symmetry and searched for lower magnetic states in small cells. Those phases were picked from lists of known and predicted crystals by earlier calculations and learned potentials' estimates, so one may have been missed. Unmeasured cells that seem to be only the host with a little of the guest weren't counted.", "The potentials depend on a compound of which our lists have no measured structure. If it isn't really so stable, the defect would usually cost less."], "on HSE06": ["Our DFT code then relaxed the perfect cell and eleven of the defect's structures in HSE06, on the same lattice but without dispersion forces. The perfect cell's atoms moved by up to 0.02 Å, which gained 0.16 eV, and the defect's structures were given the same moves beforehand. The valence-band top and the gap of 1.41 eV are HSE06's by our DFT code for the crystal's own cell, whose atoms were relaxed likewise, but on a k-mesh and with its symmetry kept. That widened the gap by 0.02 eV.", "A carrier that is widely spread in r²SCAN isn't shown to be localised in the hybrid. Such an electron's level is less sure, and for interstitial 3d metals in Si has come out too shallow. The levels beside a charge of 0 aren't settled.", "A charge of −1 isn't counted, since its last carriers may belong to the host, and stay near the defect only in so small a cell. But it may be a real state of the defect.", "At each structure's end our DFT code searched for a lower electronic state, with the net spin free. The atoms were held in that search, so it can miss a state that is lower only once they have moved. At a charge of +4 it found a state 0.22 eV lower, with a net moment of 0.0 μB, which isn't counted, since a carrier is in a band or a wide orbital there, which gains too much by exchange with itself in so small a cell. At a charge of −1 the state that counts is that search's, with five unpaired electrons, and lies 0.06 eV below the state with three unpaired electrons from which the search began, which is part of its gain on relaxing. At a charge of −4 it found a state 0.09 eV lower, with a net moment of 0.0 μB, which isn't counted, since the host's atoms take moments in it.", "At a charge of −1 the defect was also relaxed from the structure and spin that it has in DD-RSH-CAM, which gave no clearly lower state that it holds tightly.", "With r²SCAN+rVV10, VASP also relaxed the states that are stable or nearly so in a larger supercell, of 114 atoms whose images lie 14.4 Å apart, and corrected them likewise. That changed their energies by −0.03 eV at +3, −0.05 eV at +2, −0.09 eV at +1, −0.19 eV at 0 and −0.30 eV at −1. In that cell they and the perfect crystal were last relaxed with four k-points in place of one, which by itself changed their energies by up to 0.01 eV, except that a state with a trapped or a widely spread carrier kept one, and takes that change from a state without it. HSE06 wasn't run in that cell, and its energies at those charges are given the same changes. Any other charge takes the change of the nearest one that was repeated.", "As the Fermi level rises through the gap, the defect's charge seems to go from +2 to 0, then −1. (+2/0) isn't settled, and came out 1.04 eV above the valence-band top and 0.37 eV below the conduction-band bottom. It takes more than one electron at once, but there the charge +1 lies 0.03 eV higher, so near that a negative U isn't shown. (0/−1) isn't settled, and came out 1.28 eV above the valence-band top and 0.14 eV below the conduction-band bottom.", "Counting from the valence-band top, the study from r²SCAN+rVV10's energies, in HSE06's gap of 1.39 eV on r²SCAN's structure, has (+2/+1) at 0.89 eV; (+1/0) at 1.38 eV.", "At a charge of +2, with two unpaired electrons and 74% of the atoms' spin on one Ti, it has 6 Se at 2.60 Å. At a charge of 0, with two unpaired electrons and 31% of the atoms' spin on one Ti, it has 6 Se at 2.58 to 2.61 Å. At a charge of −1, with five unpaired electrons, it has 6 Se at 2.58 to 2.62 Å.", "The defect's own relaxation in HSE06 gained 0.01 eV at +4, 0.01 eV at +3, 0.01 eV at +2, 0.01 eV at +1, 0.12 eV at 0, 0.22 eV at −1, 0.27 eV at −3 and 0.52 eV at −4.", "The following capture's numbers are only for information, and aren't settled, since one of its two states isn't counted as stable. At a charge of 0 the defect can capture a hole from the valence-band top, which frees 1.01 eV. The atoms then move, by 2.2 amu^½ Å in mass-weighted distance, and give 0.16 eV to phonons, so the emission peaks at 0.85 eV. By the forces that set off that motion, the phonons' mean energy is 27 meV, and so the Huang–Rhys factor is 6.1. That makes the band 0.16 eV wide at half its height in the cold, and 0.23 eV at 300 K. The two states' parabolas cross 1.1 eV up, which is the classical barrier to capture without light. Any error in HSE06's gap passes into these energies. This capture is at the level (+1/0), 1.01 eV above the valence-band top and 0.40 eV below the conduction-band bottom. That isn't among the levels above, since the state at a charge of +1 misses being stable by 0.03 eV where it comes nearest. In that state, with three unpaired electrons and 51% of the atoms' spin on one Ti, it has 6 Se at 2.60 Å.", "Each layer's mean position in its plane was held, since in a supercell one defect can make whole layers slide, as it couldn't in a large crystal. Where Ti has a partly filled d or f shell, its levels are less sure, since its starting structures and spins come from semilocal functionals, and a hybrid too can misplace such a shell. "], "on DD-RSH-CAM": ["Our DFT code then relaxed the perfect cell and eleven of the defect's structures in DD-RSH-CAM, on the same lattice but without dispersion forces. The perfect cell's atoms moved by up to 0.02 Å, which gained 0.14 eV, and the defect's structures were given the same moves beforehand. The valence-band top and the gap of 1.38 eV are DD-RSH-CAM's by our DFT code for the crystal's own cell, whose atoms were relaxed likewise, but on a k-mesh and with its symmetry kept. That widened the gap by 0.02 eV. DD-RSH-CAM's share of exact exchange falls from 100% at short range to 8% at long range, which is the inverse of the crystal's electronic permittivity, and is half way between at 0.4 Å. Where a band edge is made of d levels whose shell isn't full, DD-RSH-CAM's gap can be far too wide: by 1 to 3 eV in the monoxides from MnO to NiO (Liu et al., 2020, J. Phys.: Condens. Matter 32, 015502). In our tests it is 0.7 eV too wide in TiO₂, whose shell is empty, and in LiCoO₂, whose cobalt has no moment, it is 6.5 eV where HSE06 gives 4.2.", "A carrier that is widely spread in r²SCAN isn't shown to be localised in the hybrid. Such an electron's level is less sure, and for interstitial 3d metals in Si has come out too shallow. The levels beside a charge of 0 aren't settled.", "A charge of −1 isn't counted, since its last carriers may belong to the host, and stay near the defect only in so small a cell. But it may be a real state of the defect.", "At each structure's end our DFT code searched for a lower electronic state, with the net spin free. The atoms were held in that search, so it can miss a state that is lower only once they have moved. At a charge of +4 it found a state 0.34 eV lower, with a net moment of 0.0 μB, which isn't counted, since a carrier is in a band or a wide orbital there, which gains too much by exchange with itself in so small a cell. At a charge of −1 the state that counts is that search's, with one unpaired electron, and lies 0.12 eV below the state with three unpaired electrons from which the search began, which is part of its gain on relaxing. At a charge of −4 it found a state 0.10 eV lower, with a net moment of 2.0 μB, which isn't counted, since the host's atoms take moments in it.", "At a charge of −1 the defect was also relaxed from the structure and spin that it has in HSE06, which gave no clearly lower state that it holds tightly.", "With r²SCAN+rVV10, VASP also relaxed the states that are stable or nearly so in a larger supercell, of 114 atoms whose images lie 14.4 Å apart, and corrected them likewise. That changed their energies by −0.03 eV at +3, −0.05 eV at +2, −0.09 eV at +1, −0.19 eV at 0 and −0.30 eV at −1. In that cell they and the perfect crystal were last relaxed with four k-points in place of one, which by itself changed their energies by up to 0.01 eV, except that a state with a trapped or a widely spread carrier kept one, and takes that change from a state without it. DD-RSH-CAM wasn't run in that cell, and its energies at those charges are given the same changes. Any other charge takes the change of the nearest one that was repeated.", "As the Fermi level rises through the gap, the defect's charge seems to go from +2 to 0, then −1. (+2/0) isn't settled, and came out 1.01 eV above the valence-band top and 0.38 eV below the conduction-band bottom. It takes more than one electron at once, but there the charge +1 lies 0.05 eV higher, so near that a negative U isn't shown. (0/−1) isn't settled, and came out 1.19 eV above the valence-band top and 0.19 eV below the conduction-band bottom.", "Counting from the valence-band top, the study from r²SCAN+rVV10's energies, in HSE06's gap of 1.4 eV, has (+2/+1) at 0.89 eV; (+1/0) at 1.38 eV. That puts (+2/+1) 0.50 eV and (+1/0) 0.01 eV below HSE06's conduction-band bottom.", "At a charge of +2, with two unpaired electrons and 74% of the atoms' spin on one Ti, it has 6 Se at 2.60 Å. At a charge of 0, with two unpaired electrons, it has 6 Se at 2.61 Å. At a charge of −1, with one unpaired electron and 35% of the atoms' spin on one Ti and one Mo, it has 6 Se at 2.58 to 2.63 Å.", "The defect's own relaxation in DD-RSH-CAM gained 0.01 eV at +4, 0.00 eV at +3, 0.01 eV at +2, 0.03 eV at +1, 0.10 eV at 0, 0.27 eV at −1, 0.60 eV at −3 and 0.42 eV at −4.", "The following capture's numbers are only for information, and aren't settled, since one of its two states isn't counted as stable. At a charge of 0 the defect can capture a hole from the valence-band top, which frees 0.96 eV. The atoms then move, by 2.4 amu^½ Å in mass-weighted distance, and give 0.15 eV to phonons, so the emission peaks at 0.81 eV. By the forces that set off that motion, the phonons' mean energy is 26 meV, and so the Huang–Rhys factor is 5.6. That makes the band 0.14 eV wide at half its height in the cold, and 0.21 eV at 300 K. The two states' parabolas cross 1.1 eV up, which is the classical barrier to capture without light. Any error in DD-RSH-CAM's gap passes into these energies. This capture is at the level (+1/0), 0.96 eV above the valence-band top and 0.43 eV below the conduction-band bottom. That isn't among the levels above, since the state at a charge of +1 misses being stable by 0.05 eV where it comes nearest. In that state, with three unpaired electrons and 47% of the atoms' spin on one Ti, it has 6 Se at 2.60 Å.", "Each layer's mean position in its plane was held, since in a supercell one defect can make whole layers slide, as it couldn't in a large crystal. Where Ti has a partly filled d or f shell, its levels are less sure, since its starting structures and spins come from semilocal functionals, and a hybrid too can misplace such a shell. "]}, "run_times": ["HSE06 single point, with a search for lower states, in our DFT code, 2 runs (54 to 55 atoms): 570 to 2,796 s each on 8 vCPUs (AMD EPYC, Intel Xeon).", "HSE06 relaxation, with a search for lower states, in our DFT code, 13 runs (54 to 55 atoms): 230 to 19,368 s each on 8 vCPUs (AMD EPYC, Intel Xeon).", "HSE06 band edges of the host in our DFT code, 2 runs (6 atoms): 6 to 7 s each on 16 vCPUs (AMD EPYC, Intel Xeon).", "HSE06 relaxation of the host's own cell in our DFT code (6 atoms): 10 s on 8 vCPUs (AMD EPYC).", "DD-RSH-CAM single point, with a search for lower states, in our DFT code, 2 runs (54 to 55 atoms): 1,022 to 3,527 s each on 8 vCPUs (Intel Xeon).", "DD-RSH-CAM relaxation, with a search for lower states, in our DFT code, 13 runs (54 to 55 atoms): 297 to 12,938 s each on 8 vCPUs (AMD EPYC, Intel Xeon).", "DD-RSH-CAM band edges of the host in our DFT code, 2 runs (6 atoms): 10 to 11 s each on 16 vCPUs (Intel Xeon).", "DD-RSH-CAM relaxation of the host's own cell in our DFT code (6 atoms): 13 s on 8 vCPUs (AMD EPYC).", "HSE06 single point of a reference in our DFT code (2 atoms): 21 s on 8 vCPUs (AMD EPYC).", "r²SCAN+rVV10 single point, with a search for lower states, in our DFT code, 4 runs (54 to 55 atoms): 124 to 434 s each on 8 vCPUs (AMD EPYC, Intel Xeon).", "r²SCAN+rVV10 single point of a reference in our DFT code (2 atoms): 7 s on 8 vCPUs (AMD EPYC)."]}